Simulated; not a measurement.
{"formula": "K4Y3USe8", "space_group": "R-3m", "property": "magnetic ground state among collinear orders", "method": {"name": "r²SCAN+rVV10", "program": "dft", "known_error": "On compounds of Ce, Yb and the actinides in our tests, it told rightly whether a magnet has a net moment or is an antiferromagnet in 29 of 41, and gave moments to 30 of 43 that have no magnetic order."}, "notes": ["The moments are spins alone, and a site's is that within a sphere whose radius is about 0.4 of its atom's shortest bond.", "The values with spin–orbit coupling rest on a further run, with no atom moved and the spins started along c. All the others leave it out. A small change in an actinide's spin doesn't show that the coupling matters little.", "A partly filled 5f shell has several states in r²SCAN, and a calculation can end in one that is up to 0.1 eV per atom above the lowest, with another gap and another ranking of the magnetic orders.", "The moments on uranium are the spins alone, without the orbital moment, which opposes the spin and is usually as large or larger. The real moments on uranium, and their order, may be quite different, or they may vanish.", "r²SCAN puts the filled 5f levels of uranium too high and the empty ones too low, so the real gap may be much wider than r²SCAN's.", "The ground state's two gaps alone don't show whether spin–orbit coupling has inverted the bands.", "With spin–orbit coupling a gap in r²SCAN+rVV10 is usually too narrow, unless the bands are inverted, so it needn't be nearer the real one than the gap without."], "caution": "Some of these results are doubtful; see the notes after them.", "structure": {"cell": {"a": 8.416, "c": 22.697}, "sites": [["K", "3a", 0, 0, 0], ["K", "9e", 0.5, 0, 0], ["Y", "9d", 0.5, 0, 0.5], ["U", "3b", 0, 0, 0.5], ["Se", "6c", 0, 0, 0.2358], ["Se", "18h", 0.1637, 0.8363, 0.0966]], "relaxed_in": "r²SCAN+rVV10", "starting_structure": "a calculated one from the Alexandria database"}, "values": {"magnetic_order": "ferromagnetic", "kind_of_order_is_decided_in_this_method": false, "net_moment_μB_per_formula_unit": 3.0, "magnetisation_T": 0.075, "site_moments_μB": {"U": 2.62}, "with_spin_orbit": {"sizes_of_spin_moments_μB": {"U": 2.54}, "net_spin_moment_μB_per_formula_unit": 2.88}, "without_it_on_the_same_k_points": {"sizes_of_spin_moments_μB": {"U": 2.68}, "net_spin_moment_μB_per_formula_unit": 3.0}, "list_of_orders": [{"order": "spins opposed in none of the U–U pairs at 8.42 Å and all at 8.99 Å", "energy_meV_per_magnetic_atom": 0.0}, {"order": "parallel spins", "energy_meV_per_magnetic_atom": 0}, {"order": "spins opposed in 2/3 of the U–U pairs at 8.42 Å and 1/3 at 8.99 Å", "energy_meV_per_magnetic_atom": 0.9}, {"order": "spins opposed in 2/3 of the U–U pairs at 8.42 Å and 2/3 at 8.99 Å", "energy_meV_per_magnetic_atom": 1.0}]}, "ground_state": {"method": "r²SCAN+rVV10", "program": "dft", "energy_above_hull_meV_per_atom": 6}, "notes_on_the_results": {"notes": ["By their coarse meshes of k-points, the list's energies can be several meV off.", "The magnetic order is undecided, since the lowest states are too close to rank with confidence. One of them has opposed spins and no net moment, and the values are for another. The spins lie 8.4 Å or more apart and hardly couple, so they would be paramagnetic at all but the lowest temperatures.", "This is the lowest state found from five collinear starts. The list's distances and energies, per U, are from rougher runs with fewer k-points, on the structure relaxed from parallel spins. With the full k-points, and relaxed only where that promised a gain, the best other state lies 0.1 meV per U higher. The gap depends on the order: in r²SCAN+rVV10 and on the same k-points, another state, with opposed spins and no net moment, has a gap that is 0.07 eV wider. In the rougher runs, an opposed order at +0.9 meV per U has a gap in r²SCAN+rVV10 that is 0.13 eV wider than parallel spins'. The list leaves out the state without moments, which lies at +1850."]}}